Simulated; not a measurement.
{"formula": "ZnBe3Se4", "space_group": "P-43m", "property": "Seebeck coefficient against doping and temperature", "of": {"carriers": "holes"}, "method": {"name": "Boltzmann equation at a constant relaxation time, on HSE06's bands with spin–orbit coupling, as our own script fitted them to its levels and r²SCAN's", "program": "The DFT code and BoltzTraP2 26.3.1"}, "notes": ["BoltzTraP2 interpolated the bands from 94 k-points that symmetry leaves distinct, and misses further points near the edges by about 1 meV.", "Each mass is that of one parabolic band with as many holes and the same conductivity or Seebeck coefficient.", "While one sign of carrier conducts, the coefficient depends on how the relaxation time changes with energy, and not on its length. The second set of values has scattering in proportion to the density of states, which in doped crystals missed measurements by more, nearly always falling short, and sometimes had the wrong sign.", "Doping only moves the Fermi level in the static crystal's bands, which is crude at 10²¹ per cm³. Phonon drag and polarons are left out, and whether the crystal can be so doped or so heated isn't calculated.", "The remaining notes are on the crystal's structure and ground state.", "The gap in r²SCAN is typically 20 to 30% too narrow, by our tests."], "caution": "Some of these results are doubtful; see the notes after them.", "values": {"net_doping_per_cm3": [1e+18, 1e+19, 1e+20, 1e+21], "seebeck_coefficient_microvolt_per_K": {"300 K": [501, 306, 133, 44], "600 K": [602, 405, 218, 85], "900 K": [668, 470, 278, 124]}, "seebeck_coefficient_with_scattering_by_density_of_states_microvolt_per_K": {"300 K": [443, 250, 88, 19], "600 K": [538, 341, 157, 41], "900 K": [595, 398, 207, 64]}, "conductivity_over_relaxation_time_1e18_per_ohm_m_s": {"300 K": [0.043, 0.43, 4.1, 35], "600 K": [0.04, 0.4, 3.9, 35], "900 K": [0.038, 0.38, 3.8, 34]}, "fermi_level_below_the_valence_band_top_eV": {"300 K": [-0.08, -0.02, 0.06, 0.28], "600 K": [-0.23, -0.11, 0.03, 0.27], "900 K": [-0.4, -0.22, -0.03, 0.25]}, "conductivity_mass_in_electron_masses": {"300 K": [0.65, 0.66, 0.68, 0.8], "600 K": [0.7, 0.7, 0.72, 0.81], "900 K": [0.74, 0.74, 0.75, 0.82]}, "seebeck_mass_in_electron_masses": {"300 K": [1.1, 1.1, 1.1, 1.5], "600 K": [1.2, 1.2, 1.2, 1.5], "900 K": [1.3, 1.3, 1.3, 1.6]}, "highest_power_factor_over_relaxation_time_1e10_W_per_m_K2_s": {"300 K": 7.3, "600 K": 26, "900 K": 53}, "doping_at_that_power_factor_per_cm3": {"300 K": 1e+20, "600 K": 1e+21, "900 K": 1e+21}, "seebeck_coefficient_at_that_power_factor_microvolt_per_K": {"300 K": 121, "600 K": 85, "900 K": 124}, "with_a_coefficient_of_at_least_100_microvolt_per_K": {"highest_power_factor_over_relaxation_time_1e10_W_per_m_K2_s": {"600 K": 25}, "doping_at_that_power_factor_per_cm3": {"600 K": 7e+20}, "seebeck_coefficient_at_that_power_factor_microvolt_per_K": {"600 K": 101}}, "gap_of_these_bands_eV": 3.41}, "structure": {"cell": {"a": 5.293}, "sites": [["Zn", "1a", 0, 0, 0], ["Be", "3c", 0, 0.5, 0.5], ["Se", "4e", 0.2618, 0.2618, 0.2618]], "relaxed_in": "r²SCAN", "starting_structure": "a calculated one, made by putting other elements into a structure from the Materials Project or the Crystallography Open Database and relaxing it with the learned potential PET-OMat"}, "ground_state": {"method": "r²SCAN", "program": "dft", "energy_above_hull_meV_per_atom": 25, "magnetic_order": "none"}, "notes_on_the_results": {"notes": ["The bands are r²SCAN's, corrected by a fit to HSE06's own levels at 47 k-points. Near the edges the fit misses a point that is left out of it by about 1 meV, on average.", "The bands have a gap of 3.41 eV, against a gap of 3.03 eV in r²SCAN with spin–orbit coupling.", "Within 0.3 eV of their top, the valence bands have maxima at Γ (one valley, shared by 2 bands).", "The highest power factor is sought among the dopings of 10¹⁷ to 10²¹ per cm³ that give the coefficient the carriers' own sign, and leave the Fermi level within 0.5 eV of the gap. At 600 and 900 K it is still rising at one of those limits. At 600 K its coefficient is under 100 μV/K in size, so the carriers' own conduction of heat would leave a poor thermoelectric."], "on_the_method": {"known_error": "In our only tests with gaps over 1 eV in r²SCAN, on three oxides and TiCoSb, whose gaps reach 2.2 eV, it fell short of all 14 measured coefficients, typically by a third."}}, "run_times": {"this_property": ["r²SCAN+SOC single point with band energies, 3 runs (8 atoms, 54 k-points): from 7 s (bands at 6 k-points) to 16 s (bands at 8 k-points) on 4 vCPUs (AMD EPYC), summing to 33 s.", "r²SCAN+SOC single point with band energies, 2 runs (8 atoms, 54 k-points): 12 s (bands at 39 k-points) and 18 s (bands at 54 k-points) on 16 vCPUs (AMD EPYC).", "Gaussian-process model of a hybrid's correction to the bands, 3 runs: 1 to 2 s each on 4 vCPUs (AMD EPYC), summing to 5 s.", "HSE06+SOC single point with band energies, 2 runs (8 atoms, 32 k-points, light settings): 1.9 min (bands at 18 k-points) and 2.6 min (bands at 23 k-points) on 16 vCPUs.", "BoltzTraP2, band interpolation and Boltzmann transport (8 atoms, 16 bands, 94 irreducible k-points): 10 s on 4 vCPUs (AMD EPYC).", "BoltzTraP2, band interpolation and search for valleys (8 atoms, 16 bands, 94 irreducible k-points): 10 s on 4 vCPUs (AMD EPYC).", "Together these used 85 vCPU-minutes."]}}